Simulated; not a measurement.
{"series": "Ions by the loss of F from CFClBrₙ, in the gas", "what_changes": "the number of Br ligands, n", "about": "These values are gathered from the members' own records, and the series may have further members that aren't given here. A pair of members is compared in the methods that have both. The methods disagree on it if two put it in opposite orders, each by more than any stated margin, and it's otherwise too close to tell if one is within that margin. Signs are counted likewise. A percentage is null where the mean size is within the margin. Agreement between methods doesn't show that they're right.", "quantities": [{"quantity": "the threshold at 0 K of dissociative attachment, with the electron on what is lost, in eV", "methods_and_checks": ["A threshold is the least energy that an electron has to bring for the parts at rest, with no barrier or resonance calculated, and a negative one means that the step gives out energy. Single points in PySCF, in a triple-zeta basis with diffuse functions (quadruple zeta for CCSD(T)), on ωB97X-D3(BJ) structures, with a shared spin–orbit shift and, unless the value is vertical, zero-point energy. A member may never have been made. Each ion has the lowest form that any start reached. Other isomers weren't searched for, and may lie lower. Thresholds of attachment aren't checked against measurements."], "members": [{"member": "e⁻ + CFCl → CCl + F⁻", "ωB97M-V": 1.69, "PBE0-D3(BJ)": 1.67, "r²SCAN-D4": 1.65, "B2GP-PLYP-D3(BJ)": 1.49, "CCSD(T)": 1.56}, {"member": "e⁻ + CFClBr → CClBr + F⁻", "ωB97M-V": 0.86, "PBE0-D3(BJ)": 1.14, "r²SCAN-D4": 1.12, "B2GP-PLYP-D3(BJ)": 0.86, "CCSD(T)": 0.75}, {"member": "e⁻ + CFClBr2 → CClBr2 + F⁻", "ωB97M-V": 1.17, "PBE0-D3(BJ)": 1.07, "r²SCAN-D4": 1.04, "B2GP-PLYP-D3(BJ)": 0.99, "CCSD(T)": 1.09}], "agreement": {"margin": 0.05, "all methods": {"on_each_member's_sign": {"agree": 3, "disagree": 0}, "on_each_pair's_order": {"agree": 2, "disagree": 1}}, "PBE0-D3(BJ) against ωB97M-V": {"on_each_member's_sign": {"agree": 3, "disagree": 0}, "on_each_pair's_order": {"agree": 2, "disagree": 1}, "mean_difference": 0.0533, "mean_absolute_difference_as_percent_of_the_mean_size": 10.8, "mean_absolute_difference_in_changes_between_members_as_percent_of_their_mean_size": 45.8}, "r²SCAN-D4 against ωB97M-V": {"on_each_member's_sign": {"agree": 3, "disagree": 0}, "on_each_pair's_order": {"agree": 2, "disagree": 1}, "mean_difference": 0.03, "mean_absolute_difference_as_percent_of_the_mean_size": 11.6, "mean_absolute_difference_in_changes_between_members_as_percent_of_their_mean_size": 47.0}, "B2GP-PLYP-D3(BJ) against ωB97M-V": {"on_each_member's_sign": {"agree": 3, "disagree": 0}, "on_each_pair's_order": {"agree": 3, "disagree": 0}, "mean_difference": -0.127, "mean_absolute_difference_as_percent_of_the_mean_size": 10.2, "mean_absolute_difference_in_changes_between_members_as_percent_of_their_mean_size": 24.1}, "CCSD(T) against ωB97M-V": {"on_each_member's_sign": {"agree": 3, "disagree": 0}, "on_each_pair's_order": {"agree": 3, "disagree": 0}, "mean_difference": -0.107, "mean_absolute_difference_as_percent_of_the_mean_size": 8.6, "mean_absolute_difference_in_changes_between_members_as_percent_of_their_mean_size": 6.0}}}, {"quantity": "the threshold at 0 K of dissociative ionisation, in eV", "methods_and_checks": ["A threshold is the least energy that an electron has to bring for the parts at rest, with no barrier or resonance calculated, and a negative one means that the step gives out energy. Single points in PySCF, in a triple-zeta basis with diffuse functions (quadruple zeta for CCSD(T)), on ωB97X-D3(BJ) structures, with a shared spin–orbit shift and, unless the value is vertical, zero-point energy. A member may never have been made. Each ion has the lowest form that any start reached. Other isomers weren't searched for, and may lie lower. The check that follows covers only the members that are marked as within it. On 16 measured thresholds of dissociative ionisation (of halomethanes, three hydrides and three carbonyls), ωB97M-V is off by a mean of 0.25 eV (2.1%), which passes the limit of 3% that was set beforehand, as do its trends."], "members": [{"member": "e⁻ + CFCl → CCl⁺ + F + 2 e⁻", "note": "It's within the check.", "ωB97M-V": 13.81, "PBE0-D3(BJ)": 13.97, "r²SCAN-D4": 14.03, "B2GP-PLYP-D3(BJ)": 13.73, "CCSD(T)": 13.7}, {"member": "e⁻ + CFClBr → CClBr⁺ + F + 2 e⁻", "ωB97M-V": 13.17, "PBE0-D3(BJ)": 13.14, "r²SCAN-D4": 13.13, "B2GP-PLYP-D3(BJ)": 13.04, "CCSD(T)": 13.12}, {"member": "e⁻ + CFClBr2 → CClBr2⁺ + F + 2 e⁻", "note": "It's within the check.", "ωB97M-V": 12.35, "PBE0-D3(BJ)": 12.19, "r²SCAN-D4": 12.19, "B2GP-PLYP-D3(BJ)": 12.16, "CCSD(T)": 12.33}], "agreement": {"margin": 0.05, "all methods": {"on_each_member's_sign": {"agree": 3, "disagree": 0}, "on_each_pair's_order": {"agree": 3, "disagree": 0}}, "PBE0-D3(BJ) against ωB97M-V": {"on_each_member's_sign": {"agree": 3, "disagree": 0}, "on_each_pair's_order": {"agree": 3, "disagree": 0}, "mean_difference": -0.01, "mean_absolute_difference_as_percent_of_the_mean_size": 0.9, "mean_absolute_difference_in_changes_between_members_as_percent_of_their_mean_size": 21.9}, "r²SCAN-D4 against ωB97M-V": {"on_each_member's_sign": {"agree": 3, "disagree": 0}, "on_each_pair's_order": {"agree": 3, "disagree": 0}, "mean_difference": 0.00667, "mean_absolute_difference_as_percent_of_the_mean_size": 1.1, "mean_absolute_difference_in_changes_between_members_as_percent_of_their_mean_size": 26.0}, "B2GP-PLYP-D3(BJ) against ωB97M-V": {"on_each_member's_sign": {"agree": 3, "disagree": 0}, "on_each_pair's_order": {"agree": 3, "disagree": 0}, "mean_difference": -0.133, "mean_absolute_difference_as_percent_of_the_mean_size": 1.0, "mean_absolute_difference_in_changes_between_members_as_percent_of_their_mean_size": 7.5}, "CCSD(T) against ωB97M-V": {"on_each_member's_sign": {"agree": 3, "disagree": 0}, "on_each_pair's_order": {"agree": 3, "disagree": 0}, "mean_difference": -0.06, "mean_absolute_difference_as_percent_of_the_mean_size": 0.5, "mean_absolute_difference_in_changes_between_members_as_percent_of_their_mean_size": 6.2}}}, {"quantity": "the threshold at 0 K of dissociative attachment, with the electron on what remains, in eV", "methods_and_checks": ["A threshold is the least energy that an electron has to bring for the parts at rest, with no barrier or resonance calculated, and a negative one means that the step gives out energy. Single points in PySCF, in a triple-zeta basis with diffuse functions (quadruple zeta for CCSD(T)), on ωB97X-D3(BJ) structures, with a shared spin–orbit shift and, unless the value is vertical, zero-point energy. A member may never have been made. Each ion has the lowest form that any start reached. Other isomers weren't searched for, and may lie lower. Thresholds of attachment aren't checked against measurements."], "members": [{"member": "e⁻ + CFCl → CCl⁻ + F", "ωB97M-V": 3.86, "PBE0-D3(BJ)": 3.62, "r²SCAN-D4": 3.57, "B2GP-PLYP-D3(BJ)": 3.66, "CCSD(T)": 3.75}, {"member": "e⁻ + CFClBr → CClBr⁻ + F", "ωB97M-V": 2.48, "PBE0-D3(BJ)": 2.49, "r²SCAN-D4": 2.46, "B2GP-PLYP-D3(BJ)": 2.41, "CCSD(T)": 2.35}, {"member": "e⁻ + CFClBr2 → CClBr2⁻ + F", "ωB97M-V": 2.31, "PBE0-D3(BJ)": 2.23, "r²SCAN-D4": 2.17, "B2GP-PLYP-D3(BJ)": 2.18, "CCSD(T)": 2.14}], "agreement": {"margin": 0.05, "all methods": {"on_each_member's_sign": {"agree": 3, "disagree": 0}, "on_each_pair's_order": {"agree": 3, "disagree": 0}}, "PBE0-D3(BJ) against ωB97M-V": {"on_each_member's_sign": {"agree": 3, "disagree": 0}, "on_each_pair's_order": {"agree": 3, "disagree": 0}, "mean_difference": -0.103, "mean_absolute_difference_as_percent_of_the_mean_size": 3.8, "mean_absolute_difference_in_changes_between_members_as_percent_of_their_mean_size": 16.1}, "r²SCAN-D4 against ωB97M-V": {"on_each_member's_sign": {"agree": 3, "disagree": 0}, "on_each_pair's_order": {"agree": 3, "disagree": 0}, "mean_difference": -0.15, "mean_absolute_difference_as_percent_of_the_mean_size": 5.2, "mean_absolute_difference_in_changes_between_members_as_percent_of_their_mean_size": 17.4}, "B2GP-PLYP-D3(BJ) against ωB97M-V": {"on_each_member's_sign": {"agree": 3, "disagree": 0}, "on_each_pair's_order": {"agree": 3, "disagree": 0}, "mean_difference": -0.133, "mean_absolute_difference_as_percent_of_the_mean_size": 4.6, "mean_absolute_difference_in_changes_between_members_as_percent_of_their_mean_size": 8.4}, "CCSD(T) against ωB97M-V": {"on_each_member's_sign": {"agree": 3, "disagree": 0}, "on_each_pair's_order": {"agree": 3, "disagree": 0}, "mean_difference": -0.137, "mean_absolute_difference_as_percent_of_the_mean_size": 4.7, "mean_absolute_difference_in_changes_between_members_as_percent_of_their_mean_size": 3.9}}}]}